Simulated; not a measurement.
{"material": "amorphous B₃₄Al₂₅P₂₅Si₁₆ oxide", "family": "silicate glasses and oxynitrides", "design": {"base": "B", "second": "Al", "second_percent": 25, "third": "P", "third_percent": 25, "fourth": "Si", "fourth_percent": 16, "nitrogen": 0}, "nominal_atomic_percent": {"Al": 8.83, "B": 12.01, "O": 64.66, "P": 8.83, "Si": 5.65}, "method": "The learned potential PET-MAD-S 1.6 cooled 6 melts of about 100 atoms (starting temperature 3800 to 4400 K) at 110 to 120 K/ps, with its pressure corrected to DFT's, to 45% of their starting temperature, and then to 300 K in a few ps. r²SCAN+rVV10 then relaxed each glass's atoms and volume at 0 K. Springs kept the hot anions from pairing. So fast a quench leaves more disorder than a real glass has, and the composition may really crystallise or unmix. VASP then calculated the cells in r²SCAN+rVV10 at one k-point, without spin. A cell counts as relaxed if no force is over 0.15 eV/Å. A learned potential proposes how the ions follow a strain or a field, and directions in which it slides are pinned. That can leave one cell's modulus a fifth too high. The moduli are Voigt's averages, an upper bound. Neighbours are counted within 1.32 times the cation's usual distance to its three nearest anions, and their means are over the cations. The mean bond length averages each kind of bond's median. The formation energy is from the elements' crystals and molecules, whose runs had their own cutoff and k-meshes, with no correction. The electrons' responses are plain r²SCAN's. The spectrum is of independent electrons on a finer mesh, with the empty bands raised by HSE06's shift. Tauc's line is fitted where α is 30,000 to 200,000 per cm, and no gap is given where it ends well below the cells' lowest transitions. The index is at 633 nm, from ε∞ in a finite field, with that spectrum's dispersion.", "check_against_measurements": {"summary": "Against measurements on dense films and bulk glasses of oxides and oxynitrides, this method's mean error, and its root-mean-square error in a change, were: density 1% low and 5% (45 cases); Young's modulus 18% low and 21% (29 cases); index 1% high and 3% (34 cases); dielectric constant κ 3% low and 37% (76 cases); Tauc gap 13% low and 23% (31 cases, and 1 with no value). Over amorphous materials of all sorts, they were 1% high and 2% for 50 bond lengths, and 1% high and 13% for 53 coordination numbers. No formation energy or thermal conductivity was compared.", "properties": {"density": {"bar": "met", "least_change_taken_as_resolved": "12%"}, "Young's modulus": {"bar": "missed, with an error in a change of 21% (23% among films), against a bar of 11% and 64% for predicting no change", "least_change_taken_as_resolved": "26%"}, "refractive index": {"bar": "missed, with an error in a change of 4.1% among films, against a bar of 3.5% and 19% for predicting no change", "least_change_taken_as_resolved": "7%"}, "dielectric constant κ": {"bar": "missed, with an error in a change of 37% (45% among films), against a bar of 15% and 90% for predicting no change", "least_change_taken_as_resolved": "57%"}, "Tauc gap": {"bar": "missed, with an error in a change of 23%, against a bar of 9% and 39% for predicting no change", "least_change_taken_as_resolved": "26%"}, "mean bond length": {"bar": "missed, with an error in a change of 2.7% among films, against a bar of 2% and 22% for predicting no change", "least_change_taken_as_resolved": "4%"}, "mean coordination number": {"bar": "missed, with an error in a change of 13% (15% among films), against a bar of 10% and 69% for predicting no change", "least_change_taken_as_resolved": "17%"}}}, "density_g_per_cm3": {"mean": 2.258, "standard_error": 0.041, "cells": 6}, "youngs_modulus_gpa": {"mean": 48.862, "standard_error": 2.374, "cells": 6}, "refractive_index": {"mean": 1.482, "standard_error": 0.011, "cells": 4}, "static_dielectric_constant": {"mean": 4.077, "standard_error": 0.093, "cells": 4}, "tauc_gap_ev": {"mean": 7.524, "standard_error": 0.056, "cells": 4}, "mean_coordination": {"mean": 3.717, "standard_error": 0.007, "cells": 6}, "mean_bond_length_angstrom": {"mean": 1.563, "standard_error": 0.001, "cells": 6}, "formation_energy_ev_per_atom": {"mean": -2.701, "standard_error": 0.008, "cells": 6}, "reuss_lower_bound_on_youngs_modulus_gpa": 39.696, "neighbours": {"Al": {"O": {"number": 4.151, "median_distance_angstrom": 1.758}}, "B": {"O": {"number": 3.042, "median_distance_angstrom": 1.368}}, "O": {"Al": {"number": 0.567, "median_distance_angstrom": 1.758}, "B": {"number": 0.564, "median_distance_angstrom": 1.368}, "P": {"number": 0.546, "median_distance_angstrom": 1.528}, "Si": {"number": 0.353, "median_distance_angstrom": 1.619}}, "P": {"O": {"number": 4.0, "median_distance_angstrom": 1.528}}, "Si": {"O": {"number": 4.029, "median_distance_angstrom": 1.619}}}, "spectrum": {"note": "Near and below the gap it includes the defect states that so fast a quench leaves.", "photon_energy_ev": [6.5, 7.0, 7.5, 8.0, 8.5, 9.0, 9.5, 10.0, 10.5], "epsilon_2": [0.002, 0.011, 0.035, 0.094, 0.202, 0.429, 0.785, 1.24, 1.587]}, "notes_on_the_results": {"remarks": ["HSE06's highest filled and lowest empty levels at Γ, which may be a defect's, lie 5.90, 6.26, 6.42, 6.58 eV apart in the cells. It puts the six levels on each side of the gap 1.13 eV further apart, on average, than r²SCAN does.", "Tauc's line is fitted to the cells' mean r²SCAN spectrum of independent electrons, raised by that much, where α is 30,000 to 200,000 cm⁻¹. α first reaches 10,000 cm⁻¹ at 7.65 eV and 100,000 cm⁻¹ at 8.95 eV.", "The cells' own indices are 1.475, 1.511, 1.485, 1.459, and those cells' mean density is 2.218 g/cm³."]}, "run_times": ["melt and quench on the learned potential PET-MAD-S 1.6 (with VASP's single points, to correct its pressure), 6 runs (96 to 102 atoms): 6,883 to 9,800 s each on 4 vCPUs (AMD EPYC).", "r²SCAN+rVV10 relaxation in VASP, 6 runs (96 to 102 atoms): 243 to 896 s each on 16 vCPUs (AMD EPYC, Intel Xeon).", "r²SCAN response to a field in VASP, 4 runs (99 to 102 atoms): 795 to 2,041 s each on 16 vCPUs (AMD EPYC, Intel Xeon).", "r²SCAN response to a field in VASP (again, by damped steps, as the Born charges had missed their sum rule), 4 runs (99 to 102 atoms): 911 to 3,360 s each on 16 vCPUs (AMD EPYC, Intel Xeon).", "r²SCAN+rVV10 force constants in VASP, 4 runs (99 to 102 atoms): 542 to 633 s each on 16 vCPUs (AMD EPYC, Intel Xeon).", "r²SCAN+rVV10 elastic constants in VASP, 6 runs (96 to 102 atoms): 881 to 977 s each on 16 vCPUs (AMD EPYC, Intel Xeon).", "HSE06 levels in VASP, 4 runs (99 to 102 atoms): 153 to 226 s each on 16 vCPUs (AMD EPYC, Intel Xeon).", "r²SCAN optical spectrum in VASP, 4 runs (99 to 102 atoms): 445 to 806 s each on 16 vCPUs (AMD EPYC)."]}